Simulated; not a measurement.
{"formula": "Mg5MnSb4", "space_group": "P3m1", "property": "electronic permittivity and Born charges", "method": {"name": "HSE06 perturbation theory, with the ions held, on the structure from r²SCAN+rVV10, in its magnetic order and averaged over that order's domains", "program": "dft", "known_error": "In our tests of HSE06 on 15 magnetic insulators, beside four in which it gave no value or didn't finish, the electronic permittivity was typically 6% from the measured one, and no crystal's mean error was much over 10%, except in two compounds of Eu, whose values were 20 and 51% too high."}, "notes": ["The structure's stability wasn't tested in HSE06.", "The values leave out spin–orbit coupling.", "The remaining notes are on the crystal's structure and ground state.", "A non-collinear magnetic order, of which none was calculated, may be lower.", "Without a U, the gap in r²SCAN+rVV10 of a compound with moments on an open d shell can be several times too narrow.", "With spin–orbit coupling a gap in r²SCAN+rVV10 is usually too narrow, so it needn't be nearer the real one than the gap without.", "r²SCAN+rVV10 can choose the wrong magnetic order, or give one to a crystal that really has none."], "caution": "Some of these results are doubtful; see the notes after them.", "structure": {"cell": {"a": 4.518, "c": 14.376}, "sites": [["Mg", "1a", 0, 0, 0], ["Mg", "1a", 0, 0, 0.4973], ["Mg", "1b", "1/3", "2/3", 0.1856], ["Mg", "1b", "1/3", "2/3", 0.6814], ["Mg", "1c", "2/3", "1/3", 0.8667], ["Mn", "1c", "2/3", "1/3", 0.3681], ["Sb", "1a", 0, 0, 0.2998], ["Sb", "1a", 0, 0, 0.796], ["Sb", "1c", "2/3", "1/3", 0.0708], ["Sb", "1c", "2/3", "1/3", 0.5664]], "relaxed_in": "r²SCAN+rVV10", "starting_structure": "a calculated one from the Alexandria database"}, "values": {"electronic_permittivity": null, "refractive_index": null, "principal_refractive_indices": null, "birefringence": null, "reflectance_below_the_gap": null, "electronic_polarisability_Å3_per_formula_unit": null, "electronic_permittivity_tensor": null, "born_charges_e": null}, "ground_state": {"method": "r²SCAN+rVV10", "program": "dft", "energy_above_hull_meV_per_atom": 27, "magnetic_order": "antiferromagnetic"}, "notes_on_the_results": {"notes": ["The numbers that follow are only as calculated, and are too unsure to count as results. The response to a field didn't converge with the k-points of our usual mesh, and a run on a finer one gave no result.", "Electronic permittivity ε∞, with the ions held: 10.47 in the plane of a and b and 11.58 along c, with a mean of 10.84. Well below the gap and above the vibrations, the mean gives a refractive index of 3.293, and the birefringence is 0.167, with the higher index for a field along c.", "Born charges in e, as means over directions, with their range over an element's sites: Mg +1.76 to +3.12, Mn +1.71, Sb −3.37 to −3.29.", "Where the gap without exact exchange is narrow or closed, as it is here, HSE06's electronic permittivity can be far off.", "The remaining notes are on the crystal's structure and ground state.", "In its magnetic order, a distortion shifts atoms by up to 0.02 Å, which is averaged out in the structure that is given."]}, "run_times": {"this_property": ["HSE06 single point (20 atoms, 15 k-points, spin-polarised): 82 s on 16 vCPUs (Intel Xeon).", "HSE06 DFPT permittivity and Born charges with their ground state (20 atoms, 15 k-points, spin-polarised): 43 min on 32 vCPUs (Intel Xeon).", "PBEsol+U single point, 4 runs (20 atoms, spin-polarised): from 22 s (15 k-points, light settings) to 40 s (25 k-points) on 4 vCPUs (Intel Xeon), summing to 2.0 min.", "PBEsol+U single point (20 atoms, 80 k-points, spin-polarised): 18 s on 16 vCPUs (Intel Xeon).", "PBEsol+U search for the lowest filling of the orbitals, 2 runs (20 atoms, 10 k-points, spin-polarised, light settings): 30 to 31 s each on 4 vCPUs (Intel Xeon).", "PBEsol+U single point with band energies, 4 runs (20 atoms, 80 k-points, spin-polarised): from 12 s (bands at 10 k-points) to 81 s (bands at 86 k-points) on 16 vCPUs, summing to 2.6 min.", "HSE06 DFPT permittivity and Born charges with their ground state, unfinished (20 atoms, 64 k-points, spin-polarised): 11 h on 32 vCPUs (Intel Xeon).", "Together these used 377 vCPU-hours."]}}